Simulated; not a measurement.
{"formula": "Rb4MgCdPb2", "space_group": "C2/m", "property": "lattice thermal conductivity", "of": {"temperature_K": 300}, "method": {"name": "the phonons' Boltzmann equation with three-phonon, four-phonon and isotope scattering, and wave-like tunnelling between branches, on forces from r²SCAN", "program": "The DFT code, phono3py 4.13 and FourPhonon 1.3, with our own scripts for the force constants", "known_error": "In our test of r²SCAN near 300 K on 44 crystals that are bonded in three dimensions, it lay typically 13% above single crystals' measured values and 50% above polycrystals', and one in ten was off by a factor of 2."}, "notes": ["Mg and Cd are ordered here on sites with like surroundings, over which a real sample may mix them at random. The conductivity is the ordered model's. Scattering by disorder is left out, so the disordered alloy's may be several times lower, above all where it mixes unlike masses.", "The conductivity is a mean over directions, for the perfect lattice as it is at 0 K, whether or not that survives to this temperature.", "The force constants were fitted to the forces in 178 randomly displaced supercells, without the long-range forces of Born charges, for which the crystal's gap in r²SCAN is too narrow.", "The strongest bonds set the cubic forces' share, which says little of a loosely held atom.", "The carriers' medians are weighted by the heat that each mode carries, and that of the free path needn't be the product of the other two. These medians follow whichever modes still carry the heat, so more scattering can raise them.", "Branches are counted from the lowest at each wavevector.", "The phonons' mesh has 1,386 wavevectors, and a listed mode's share of the heat is that of all its equivalent wavevectors together. The modes nearest Γ also stand for the longer waves that the mesh misses, so their shares, and those of the lowest frequencies, depend on the mesh.", "Tunnelling between branches is in the conductivity, and is left out of the shares of the heat and of the medians.", "Wavevectors q are in the reciprocal axes of the conventional cell. After ≡ comes the shortest equivalent one.", "The vibrations are calculated without spin–orbit coupling, which can shift them with such heavy atoms.", "The remaining notes are on the crystal's structure and ground state.", "Without spin–orbit coupling, the gap in r²SCAN of a compound of Pb, Bi or Po can be far wider than the real one, as it is in PbTe and Bi₂Te₃."], "structure": {"cell": {"a": 8.952, "b": 11.587, "c": 6.71, "beta": 89.97}, "sites": [["Rb", "8j", 0.1413, 0.3292, 0.2537], ["Mg", "2a", 0, 0, 0], ["Cd", "2c", 0, 0, 0.5], ["Pb", "4i", 0.2567, 0, 0.2473]], "relaxed_in": "r²SCAN", "starting_structure": "a calculated one from the Open Quantum Materials Database"}, "values": {"conductivity_W_per_m_K": 0.5, "conductivity_by_axis_W_per_m_K": {"a": 0.45, "b": 0.46, "c": 0.58}, "isotopically_pure_conductivity_W_per_m_K": 0.5, "conductivity_in_100_nm_grains_W_per_m_K": 0.42, "conductivity_by_axis_within_one_100_nm_grain_W_per_m_K": {"a": 0.37, "b": 0.38, "c": 0.5}, "frequency_below_which_heat_is_carried_in_100_nm_grains_cm-1": {"50%": 23, "90%": 54}, "percent_of_heat_by_the_lowest_three_branches_in_100_nm_grains": 74, "lattice_thermal_diffusivity_mm2_per_s": 0.53, "isochoric_heat_capacity_MJ_per_m3_K": 0.94, "heat_carriers": {"median_free_path_nm": 11, "median_speed_km_per_s": 1.2, "median_lifetime_ps": 8.0, "percent_of_heat_capacity_that_carries_half_the_heat": 1.6}, "frequency_below_which_heat_is_carried_cm-1": {"50%": 21, "90%": 51}, "percent_of_heat_by_frequency_cm-1": {"0 to 10": 18, "10 to 20": 29, "20 to 30": 27, "30 to 40": 9, "40 to 50": 7, "50 to 60": 4, "60 to 70": 3, "over 70": 3}, "percent_of_heat_by_branch": {"1": 24, "2": 28, "3": 26, "4": 3, "5": 1, "6": 1, "7 to 24": 16}, "modes_that_carry_the_most_heat": [{"branch": 3, "at": "q = (0, 1/7, 0)", "equivalent_wavevectors": 2, "frequency_cm-1": 10, "speed_km_per_s": 2.4, "lifetime_ps": 45, "percent_of_heat": 1.7}, {"branch": 2, "at": "q = (1/9, 0, 0)", "equivalent_wavevectors": 2, "frequency_cm-1": 7, "speed_km_per_s": 1.7, "lifetime_ps": 80, "percent_of_heat": 1.5}, {"branch": 3, "at": "q = (1/9, 0, 0)", "equivalent_wavevectors": 2, "frequency_cm-1": 10, "speed_km_per_s": 2.3, "lifetime_ps": 42, "percent_of_heat": 1.5}, {"branch": 3, "at": "q = (0, 0, 1/11)", "equivalent_wavevectors": 2, "frequency_cm-1": 10, "speed_km_per_s": 2.1, "lifetime_ps": 43, "percent_of_heat": 1.5}, {"branch": 2, "at": "q = (0, 0, 1/11)", "equivalent_wavevectors": 2, "frequency_cm-1": 7, "speed_km_per_s": 1.6, "lifetime_ps": 71, "percent_of_heat": 1.5}, {"branch": 3, "at": "q = (0, 1/7, 1/11)", "equivalent_wavevectors": 4, "frequency_cm-1": 13, "speed_km_per_s": 2.0, "lifetime_ps": 28, "percent_of_heat": 1.4}, {"branch": 1, "at": "q = (1/9, 1/7, 0)", "equivalent_wavevectors": 4, "frequency_cm-1": 8, "speed_km_per_s": 1.5, "lifetime_ps": 45, "percent_of_heat": 1.2}, {"branch": 1, "at": "q = (0, 1/7, 1/11)", "equivalent_wavevectors": 4, "frequency_cm-1": 8, "speed_km_per_s": 1.6, "lifetime_ps": 37, "percent_of_heat": 1.1}], "heat_capacity_weighted_anharmonic_linewidth_percent_of_frequency": 3.6, "cubic_forces_at_classical_thermal_displacements_percent_of_harmonic": 27, "four_phonon_percent_of_heat_carrying_phonons_scattering": 13, "tunnelling_percent_of_conductivity": 11}, "ground_state": {"method": "r²SCAN", "program": "dft", "energy_above_hull_meV_per_atom": 0, "magnetic_order": "none"}, "notes_on_the_results": {"notes": ["The conductivity would be 15% higher without four-phonon scattering, and unchanged in the relaxation-time approximation.", "Our own correction for the longest sound waves, which phono3py's mesh samples poorly, gives 8% of the conductivity.", "The grains' walls are taken to scatter every phonon. The conductivity in grains includes 0.06 W/(m K) of tunnelling, which was calculated again with the walls' scattering added to the modes' widths. The values by axis within one grain include tunnelling.", "Tunnelling isn't calculated again for the mean values without four-phonon scattering and with one isotope of each element, but is held at 0.06 W/(m K).", "By the fitted force constants, the lowest optical mode at Γ is 35 cm⁻¹, moving the atoms mostly along b, with 73% of its kinetic energy on Pb and 27% on Rb; and the lowest mode of the waves that double the cell, at the zone-boundary point q = (1, 0, 0) ≡ (0, 1, 0), is 20 cm⁻¹, moving the atoms mostly along b, with 63% of its kinetic energy on Pb and 37% on Rb. Under 40 cm⁻¹ the fit can be off by tens of cm⁻¹, and can hide a weak instability. A mode can be low because its atoms are heavy, so these shares needn't show which atom is held most loosely.", "A separate calculation of its harmonic spectrum, by frozen waves, found no imaginary mode at its own wavevectors."]}, "run_times": {"this_property": ["Drawing of randomly displaced supercells: 2 s on 4 vCPUs (AMD EPYC).", "r²SCAN single point, 182 runs: from 10 s (24 atoms, 18 k-points) to 2.3 min (40 atoms, 36 k-points) on 16 vCPUs, summing to 1.7 h.", "phono3py and FourPhonon, phonon Boltzmann transport with three-phonon scattering and randomly sampled four-phonon processes, after a fit of force constants to given forces (8 atoms, 1,386 three-phonon q-points): 6.0 min on 16 vCPUs (AMD EPYC).", "Together these used 29 vCPU-hours."]}}